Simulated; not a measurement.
{"material": "RuAl(110) on RuO₂(101) (rutile structure)", "family": "metal films on ceramics with which they would react", "design": {"metal": "RuAl(110)", "substrate": "RuO2(101)"}, "interface": "RuAl(110) on RuO₂(101) (rutile structure)", "metal_structure": "caesium chloride", "model": "A clean film on a clean face, at 0 K. It is strained to a common cell with at least six of its atoms to a layer, and never to a smaller one or a multiple of that, even where the two lattices match, so it usually meets the face at many different sites. The work of adhesion is the work to part them, or twice the metal's surface energy if that is less. The contact angle follows from it by the Young–Dupré equation.", "method": "r²SCAN+rVV10 with PAW at 450 eV, in the DFT code. The learned potential PET-MAD searched for the face's reconstruction and the film's placing, and DFT relaxed the lowest that it found, with the ceramic's lower half held and the film's outer layers rigid. There is no dipole correction. Each material's crystal and surface energy, and an insulator's band edges, were calculated once beforehand, and aren't among this design's timed runs.", "check_against_measurements": {"summary": "This method failed its check. On 45 pairs that would react, changes in the work of adhesion were 1.3 J/m² from those of liquid drops, mostly read at second hand, where 0.45 was allowed and predicting none gives 0.94. Under half of the large changes had the right sign. The drops' works were divided by 0.78, for temperature. A real drop lies on the products of its reaction, while this film lies on the unreacted crystal. The angle was not scored, and the height and any barrier are unchecked.", "properties": {}}, "known_limit": "The work to part is the strained film's, while the metal's surface energy is the unstrained one. The contact angle, the cap on the work of adhesion and any interface energy therefore mix the two, and may be biased where the strain changes the film's area by over 5%, as it does in this cell. The size of that bias wasn't calculated. There is no Hubbard U, and no spin unless the metal is a magnet, so the oxide's metal ions at the cut face may be poorly described.", "warnings": ["The film is perfectly ordered, and none of its elements is let gather at a face. Its contact angle is only formal."], "work_of_adhesion_J_per_m2": 3.57, "work_to_part_J_per_m2": 3.57, "work_to_part_before_sides_relax_J_per_m2": 5.12, "work_to_part_by_PET_MAD_J_per_m2": 3.11, "contact_angle_degrees": 71, "metal_surface_energy_J_per_m2": 2.7, "ceramic_surface_energy_mean_of_both_faces_J_per_m2": 1.82, "first_layer_above_highest_ceramic_atom_angstrom": 1.25, "first_layer_to_nearest_ceramic_atom": {"Al–O": {"least_angstrom": 1.77, "mean_angstrom": 1.85}, "Al–Ru": {"least_angstrom": 2.46, "mean_angstrom": 2.74}, "Ru–O": {"least_angstrom": 2.06, "mean_angstrom": 2.18}, "Ru–Ru": {"least_angstrom": 2.43, "mean_angstrom": 2.65}}, "in_the_top_angstrom_of_a_cell_of_the_bare_face": "2 O and 2 Ru", "area_angstrom2": 97.2, "film_principal_strains": [0.061, 0.0441], "angle_as_laid_between_film_shortest_in_plane_bond_and_face_shortest_repeat_degrees": 34.8, "k_mesh": [6, 1, 1], "crystals": ["RuO₂ is indexed in P42/mnm, with a = 4.467 Å, c = 3.104 Å, as DFT relaxed it. It started from the Crystallography Open Database's entry 9007541, which PET-MAD relaxed first.", "RuAl is indexed in Pm-3m, with a = 2.977 Å, as DFT relaxed it. It started from the Crystallography Open Database's entry 1527371, which PET-MAD relaxed first."], "structure_relaxed_by_PET_MAD": {"cell_angstrom": [[0.0, 4.467, 0.0], [-21.758, 0.0, 0.0], [0.0, 0.0, 27.804]], "elements": ["O", "O", "O", "O", "O", "O", "O", "O", "Ru", "Ru", "Ru", "Ru", "Ru", "Ru", "Ru", "Ru", "O", "O", "O", "O", "O", "O", "O", "O", "O", "O", "O", "O", "O", "O", "O", "O", "Ru", "Ru", "Ru", "Ru", "Ru", "Ru", "Ru", "Ru", "O", "O", "O", "O", "O", "O", "O", "O", "O", "O", "O", "O", "O", "O", "O", "O", "Ru", "Ru", "Ru", "Ru", "Ru", "Ru", "Ru", "Ru", "O", "O", "O", "O", "O", "O", "O", "O", "O", "O", "O", "O", "O", "O", "O", "O", "Ru", "Ru", "Ru", "Ru", "Ru", "Ru", "Ru", "Ru", "O", "O", "O", "O", "O", "O", "O", "O", "Al", "Al", "Al", "Al", "Al", "Al", "Al", "Ru", "Ru", "Ru", "Ru", "Ru", "Ru", "Ru", "Al", "Al", "Al", "Al", "Al", "Al", "Al", "Ru", "Ru", "Ru", "Ru", "Ru", "Ru", "Ru", "Al", "Al", "Al", "Al", "Al", "Al", "Al", "Ru", "Ru", "Ru", "Ru", "Ru", "Ru", "Ru", "Al", "Al", "Al", "Al", "Al", "Al", "Al", "Ru", "Ru", "Ru", "Ru", "Ru", "Ru", "Ru"], "positions_angstrom": [[-4.715, 3.171, 5.501], [-10.154, 3.171, 5.501], [-15.594, 3.171, 5.501], [-21.033, 3.171, 5.501], [-1.996, 3.525, 5.5], [-7.435, 3.525, 5.5], [-12.875, 3.525, 5.5], [-18.314, 3.525, 5.5], [-3.49, 4.348, 6.234], [-8.929, 4.348, 6.234], [-14.368, 4.348, 6.234], [-19.808, 4.348, 6.234], [-0.77, 2.35, 6.234], [-6.209, 2.35, 6.234], [-11.649, 2.35, 6.234], [-17.088, 2.35, 6.234], [-2.409, 1.334, 6.985], [-7.848, 1.334, 6.985], [-13.288, 1.334, 6.985], [-18.727, 1.334, 6.985], [-5.129, 0.897, 6.985], [-10.568, 0.897, 6.985], [-16.008, 0.897, 6.985], [-21.447, 0.897, 6.985], [-0.999, 3.106, 7.987], [-6.439, 3.106, 7.987], [-11.878, 3.106, 7.987], [-17.318, 3.106, 7.987], [-3.719, 3.593, 7.987], [-9.158, 3.593, 7.987], [-14.598, 3.593, 7.987], [-20.037, 3.593, 7.987], [-5.311, 0.017, 8.744], [-10.75, 0.017, 8.744], [-16.19, 0.017, 8.744], [-21.629, 0.017, 8.744], [-2.591, 2.215, 8.743], [-8.031, 2.215, 8.743], [-13.47, 2.215, 8.743], [-18.91, 2.215, 8.743], [-4.193, 1.364, 9.532], [-9.632, 1.364, 9.532], [-15.072, 1.364, 9.532], [-20.511, 1.364, 9.532], [-1.473, 0.869, 9.532], [-6.912, 0.869, 9.532], [-12.352, 0.869, 9.532], [-17.791, 0.869, 9.532], [-2.777, 3.101, 10.514], [-8.212, 3.1, 10.522], [-13.654, 3.096, 10.512], [-19.09, 3.102, 10.506], [-0.063, 3.597, 10.501], [-5.497, 3.604, 10.518], [-10.927, 3.599, 10.516], [-16.371, 3.591, 10.515], [-1.653, 4.47, 11.312], [-7.091, 4.478, 11.326], [-12.528, 4.472, 11.3], [-17.963, 4.464, 11.308], [-4.363, 2.235, 11.322], [-9.801, 2.226, 11.329], [-15.246, 2.217, 11.311], [-20.676, 2.23, 11.286], [-0.504, 1.35, 12.087], [-5.947, 1.371, 12.126], [-11.392, 1.366, 12.114], [-16.828, 1.336, 12.09], [-3.218, 0.891, 12.126], [-8.667, 0.88, 12.148], [-14.112, 0.868, 12.088], [-19.521, 0.901, 12.086], [-4.531, 3.162, 13.058], [-10.021, 3.107, 13.078], [-15.453, 3.073, 13.093], [-20.847, 3.153, 12.996], [-1.801, 3.558, 13.047], [-7.278, 3.557, 13.053], [-12.735, 3.578, 13.025], [-18.15, 3.558, 13.088], [-3.327, -0.113, 13.913], [-8.823, -0.16, 13.914], [-14.298, -0.117, 13.86], [-19.716, -0.073, 13.86], [-0.586, 2.324, 13.852], [-6.07, 2.364, 13.911], [-11.626, 2.327, 13.872], [-17.025, 2.247, 13.875], [-2.076, 1.289, 14.768], [-7.444, 1.148, 14.825], [-13.077, 1.259, 14.732], [-18.592, 1.337, 14.849], [-4.842, 1.05, 14.83], [-10.482, 0.936, 14.914], [-15.838, 0.876, 14.72], [-21.144, 1.056, 14.745], [-21.683, 4.67, 16.226], [-24.741, 4.996, 16.276], [-27.878, 4.871, 16.018], [-30.887, 4.972, 16.276], [-33.811, 4.881, 16.03], [-37.062, 4.727, 16.294], [-40.272, 4.617, 16.21], [-20.343, 2.576, 15.932], [-23.414, 2.806, 16.131], [-26.345, 2.762, 16.094], [-29.382, 2.795, 16.085], [-32.306, 2.743, 16.159], [-35.307, 2.818, 16.01], [-38.553, 2.656, 16.269], [-21.624, 2.705, 18.155], [-24.769, 2.799, 18.234], [-27.817, 2.804, 18.158], [-30.852, 2.802, 18.235], [-33.966, 2.79, 18.159], [-36.969, 2.734, 18.192], [-40.329, 2.668, 18.156], [-20.061, 4.93, 18.139], [-23.169, 5.016, 18.19], [-26.304, 5.029, 18.172], [-29.326, 5.035, 18.181], [-32.449, 5.014, 18.194], [-35.486, 5.02, 18.138], [-38.699, 4.966, 18.138], [-21.58, 5.006, 20.199], [-24.689, 5.006, 20.199], [-27.797, 5.006, 20.199], [-30.905, 5.006, 20.199], [-34.014, 5.006, 20.199], [-37.122, 5.006, 20.199], [-40.23, 5.006, 20.199], [-20.026, 2.773, 20.199], [-23.135, 2.773, 20.199], [-26.243, 2.773, 20.199], [-29.351, 2.773, 20.199], [-32.459, 2.773, 20.199], [-35.568, 2.773, 20.199], [-38.676, 2.773, 20.199], [-21.58, 2.773, 22.304], [-24.689, 2.773, 22.304], [-27.797, 2.773, 22.304], [-30.905, 2.773, 22.304], [-34.014, 2.773, 22.304], [-37.122, 2.773, 22.304], [-40.23, 2.773, 22.304], [-20.026, 5.006, 22.304], [-23.135, 5.006, 22.304], [-26.243, 5.006, 22.304], [-29.351, 5.006, 22.304], [-32.459, 5.006, 22.304], [-35.568, 5.006, 22.304], [-38.676, 5.006, 22.304]]}, "structure_relaxed_by_DFT": {"cell_angstrom": [[0.0, 4.467, 0.0], [-21.758, 0.0, 0.0], [0.0, 0.0, 27.804]], "elements": ["O", "O", "O", "O", "O", "O", "O", "O", "Ru", "Ru", "Ru", "Ru", "Ru", "Ru", "Ru", "Ru", "O", "O", "O", "O", "O", "O", "O", "O", "O", "O", "O", "O", "O", "O", "O", "O", "Ru", "Ru", "Ru", "Ru", "Ru", "Ru", "Ru", "Ru", "O", "O", "O", "O", "O", "O", "O", "O", "O", "O", "O", "O", "O", "O", "O", "O", "Ru", "Ru", "Ru", "Ru", "Ru", "Ru", "Ru", "Ru", "O", "O", "O", "O", "O", "O", "O", "O", "O", "O", "O", "O", "O", "O", "O", "O", "Ru", "Ru", "Ru", "Ru", "Ru", "Ru", "Ru", "Ru", "O", "O", "O", "O", "O", "O", "O", "O", "Al", "Al", "Al", "Al", "Al", "Al", "Al", "Ru", "Ru", "Ru", "Ru", "Ru", "Ru", "Ru", "Al", "Al", "Al", "Al", "Al", "Al", "Al", "Ru", "Ru", "Ru", "Ru", "Ru", "Ru", "Ru", "Al", "Al", "Al", "Al", "Al", "Al", "Al", "Ru", "Ru", "Ru", "Ru", "Ru", "Ru", "Ru", "Al", "Al", "Al", "Al", "Al", "Al", "Al", "Ru", "Ru", "Ru", "Ru", "Ru", "Ru", "Ru"], "positions_angstrom": [[-4.715, 3.171, 5.501], [-10.154, 3.171, 5.501], [-15.594, 3.171, 5.501], [-21.033, 3.171, 5.501], [-1.996, 3.525, 5.5], [-7.435, 3.525, 5.5], [-12.875, 3.525, 5.5], [-18.314, 3.525, 5.5], [-3.49, 4.348, 6.234], [-8.929, 4.348, 6.234], [-14.368, 4.348, 6.234], [-19.808, 4.348, 6.234], [-0.77, 2.35, 6.234], [-6.209, 2.35, 6.234], [-11.649, 2.35, 6.234], [-17.088, 2.35, 6.234], [-2.409, 1.334, 6.985], [-7.848, 1.334, 6.985], [-13.288, 1.334, 6.985], [-18.727, 1.334, 6.985], [-5.129, 0.897, 6.985], [-10.568, 0.897, 6.985], [-16.008, 0.897, 6.985], [-21.447, 0.897, 6.985], [-0.999, 3.106, 7.987], [-6.439, 3.106, 7.987], [-11.878, 3.106, 7.987], [-17.318, 3.106, 7.987], [-3.719, 3.593, 7.987], [-9.158, 3.593, 7.987], [-14.598, 3.593, 7.987], [-20.037, 3.593, 7.987], [-5.311, 0.017, 8.744], [-10.75, 0.017, 8.744], [-16.19, 0.017, 8.744], [-21.629, 0.017, 8.744], [-2.591, 2.215, 8.743], [-8.031, 2.215, 8.743], [-13.47, 2.215, 8.743], [-18.91, 2.215, 8.743], [-4.193, 1.364, 9.532], [-9.632, 1.364, 9.532], [-15.072, 1.364, 9.532], [-20.511, 1.364, 9.532], [-1.473, 0.869, 9.532], [-6.912, 0.869, 9.532], [-12.352, 0.869, 9.532], [-17.791, 0.869, 9.532], [-2.767, 3.114, 10.514], [-8.201, 3.114, 10.522], [-13.645, 3.104, 10.518], [-19.082, 3.107, 10.505], [-0.048, 3.594, 10.508], [-5.485, 3.599, 10.522], [-10.92, 3.592, 10.52], [-16.362, 3.586, 10.516], [-1.648, 4.471, 11.303], [-7.086, 4.476, 11.314], [-12.524, 4.469, 11.297], [-17.962, 4.457, 11.311], [-4.355, 2.242, 11.31], [-9.796, 2.23, 11.316], [-15.247, 2.218, 11.313], [-20.674, 2.227, 11.28], [-0.503, 1.344, 12.088], [-5.942, 1.367, 12.122], [-11.382, 1.355, 12.109], [-16.814, 1.324, 12.079], [-3.216, 0.906, 12.106], [-8.662, 0.894, 12.122], [-14.1, 0.871, 12.082], [-19.528, 0.898, 12.079], [-4.528, 3.169, 13.045], [-10.012, 3.116, 13.06], [-15.469, 3.078, 13.08], [-20.862, 3.135, 12.995], [-1.812, 3.569, 13.046], [-7.277, 3.574, 13.06], [-12.732, 3.581, 13.033], [-18.165, 3.541, 13.079], [-3.331, -0.115, 13.903], [-8.826, -0.154, 13.897], [-14.307, -0.137, 13.861], [-19.73, -0.111, 13.86], [-0.601, 2.338, 13.852], [-6.065, 2.391, 13.9], [-11.61, 2.343, 13.864], [-17.045, 2.253, 13.886], [-2.112, 1.288, 14.739], [-7.456, 1.175, 14.774], [-13.08, 1.251, 14.711], [-18.587, 1.276, 14.809], [-4.863, 1.045, 14.801], [-10.466, 0.938, 14.885], [-15.832, 0.87, 14.694], [-21.157, 1.044, 14.746], [-21.738, 4.632, 16.183], [-24.744, 4.954, 16.264], [-27.909, 4.774, 15.936], [-30.919, 4.907, 16.265], [-33.826, 4.8, 15.982], [-37.054, 4.722, 16.267], [-40.296, 4.605, 16.2], [-20.362, 2.603, 15.936], [-23.442, 2.781, 16.143], [-26.322, 2.719, 16.119], [-29.43, 2.742, 16.108], [-32.321, 2.702, 16.182], [-35.342, 2.778, 16.002], [-38.564, 2.654, 16.273], [-21.633, 2.74, 18.145], [-24.773, 2.84, 18.249], [-27.834, 2.853, 18.148], [-30.868, 2.854, 18.25], [-33.998, 2.839, 18.15], [-36.982, 2.776, 18.185], [-40.352, 2.703, 18.147], [-20.072, 4.969, 18.111], [-23.17, 5.037, 18.159], [-26.321, 5.053, 18.126], [-29.332, 5.066, 18.137], [-32.487, 5.045, 18.153], [-35.506, 5.053, 18.113], [-38.71, 4.99, 18.094], [-21.595, 5.011, 20.18], [-24.703, 5.011, 20.18], [-27.811, 5.011, 20.18], [-30.92, 5.011, 20.18], [-34.028, 5.011, 20.18], [-37.136, 5.011, 20.18], [-40.244, 5.011, 20.18], [-20.041, 2.777, 20.18], [-23.149, 2.777, 20.18], [-26.257, 2.777, 20.18], [-29.365, 2.777, 20.18], [-32.474, 2.777, 20.18], [-35.582, 2.777, 20.18], [-38.69, 2.777, 20.18], [-21.595, 2.777, 22.285], [-24.703, 2.777, 22.285], [-27.811, 2.777, 22.285], [-30.92, 2.777, 22.285], [-34.028, 2.777, 22.285], [-37.136, 2.777, 22.285], [-40.244, 2.777, 22.285], [-20.041, 5.011, 22.286], [-23.149, 5.011, 22.286], [-26.257, 5.011, 22.286], [-29.365, 5.011, 22.286], [-32.474, 5.011, 22.286], [-35.582, 5.011, 22.286], [-38.69, 5.011, 22.286]]}, "notes_on_the_results": {"warnings": ["The ceramic's highest atom, from which the height is taken, is one O that stands 0.33 Å higher than the top of the bare face. It needn't have risen alone.", "By PET-MAD's energies of known phases, these two would react, by 0.98 eV an atom. This is their contact before any new phase has grown."]}, "run_times": ["search of a film's placings with PET-MAD (152 atoms): 95 s on 16 vCPUs (Intel Xeon).", "r²SCAN+rVV10 relaxation of a slab, 5 runs (56 to 152 atoms): 33 to 930 s each on 16 vCPUs (AMD EPYC)."]}